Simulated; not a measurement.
{"formula": "Rb4ScU3S8", "space_group": "R-3m", "property": "electric field gradients and quadrupole couplings", "method": {"name": "r²SCAN+rVV10", "program": "dft", "known_error": "In our tests on 74 crystals, none a known magnet or with a U, 83 quadrupole couplings lay typically 10% from the measured ones, but small ones can be far off, and in four salts with nearly degenerate d orbitals Fe's Mössbauer splittings were mostly 1.6 to 3 times too large."}, "notes": ["The gradients are for atoms at rest. Vzz is the tensor's principal value of largest size. A coupling is the size of eQVzz/h, for the isotope's tabulated quadrupole moment Q (Stone, IAEA, INDC(NDS)-0833, 2021). A site's number counts its element's sites in the structure's order.", "Spin–orbit coupling is left out, which can move the gradients at and beside U. In our tests it moved some heavy elements' by next to nothing, and Bi's in Bi₂Se₃ by over half.", "The gradients are those of the magnetic state, whose order, uneven filling of the orbitals or slight distortion can give a site a gradient or an asymmetry that the structure's symmetry forbids. Where it makes a site's atoms differ, the largest is given. An NQR line leaves out the hyperfine field of that order, which would split it.", "The remaining notes are on the crystal's structure and ground state.", "A partly filled 5f shell has several states in r²SCAN, and a calculation can end in one that is up to 0.1 eV per atom above the lowest, with another gap and another ranking of the magnetic orders.", "The ground state's moments on uranium are the spins alone, without the orbital moments that spin–orbit coupling brings. The real moments on uranium, and their order, may be quite different, or they may vanish.", "r²SCAN puts the filled 5f levels of uranium too high and the empty ones too low, which can close a gap.", "r²SCAN+rVV10 can give a metal moments that are too large, or that the real one lacks, and can choose the wrong order."], "caution": "The crystal's structure or ground state is in some doubt; see the notes after the results.", "structure": {"cell": {"a": 8.1, "c": 22.871}, "sites": [["Rb", "3a", 0, 0, 0], ["Rb", "9e", 0.5, 0, 0], ["Sc", "3b", 0, 0, 0.5], ["U", "9d", 0.5, 0, 0.5], ["S", "6c", 0, 0, 0.2336], ["S", "18h", 0.1596, 0.8404, 0.5642]], "relaxed_in": "r²SCAN+rVV10", "starting_structure": "a calculated one from the Alexandria database"}, "values": {"sites": {"Rb1": {"Vzz_1e21_V_per_m2": -5.82, "asymmetry": 0.0, "isotope": "87Rb", "quadrupole_coupling_size_MHz": 18.8, "highest_NQR_line_MHz": 9.39}, "Rb2": {"Vzz_1e21_V_per_m2": -7.16, "asymmetry": 0.15, "isotope": "87Rb", "quadrupole_coupling_size_MHz": 23.1, "highest_NQR_line_MHz": 11.6}, "Sc": {"Vzz_1e21_V_per_m2": 0.24, "asymmetry": 0.0, "Vzz_axis": "along c", "isotope": "45Sc", "quadrupole_coupling_size_MHz": 1.29, "highest_NQR_line_MHz": 0.277}, "U": {"Vzz_1e21_V_per_m2": null}, "S1": {"Vzz_1e21_V_per_m2": 0.4, "asymmetry": 0.0, "isotope": "33S", "quadrupole_coupling_size_MHz": 0.677, "highest_NQR_line_MHz": 0.338}, "S2": {"Vzz_1e21_V_per_m2": 2.37, "asymmetry": 0.12, "isotope": "33S", "quadrupole_coupling_size_MHz": 3.97, "highest_NQR_line_MHz": 1.99}}}, "ground_state": {"method": "r²SCAN+rVV10", "program": "dft", "energy_above_hull_meV_per_atom": 11, "magnetic_order": "antiferromagnetic", "kind_of_order_is_decided_in_this_method": false}, "notes_on_the_results": {"notes": ["In 10²¹ V/m², Vzz comes out as +14.8 (asymmetry 0.22) at U. That isn't given as a value, since the f shell may be partly filled, and this calculation can't be relied on for which of its orbitals are filled.", "At Rb1, Rb2, S1 and S2, a coarser mesh of k-points may change the gradient by up to a quarter, or by 0.04 × 10²¹ V/m² where it is small.", "The remaining notes are on the crystal's structure and ground state.", "The magnetic order is undecided, since the lowest states are too close to rank with confidence.", "The ground state's bands, in r²SCAN+rVV10, touch or overlap only slightly, and that functional can close a real gap."]}, "run_times": {"this_property": ["r²SCAN+rVV10 single point with electric field gradients (32 atoms, 196 k-points, spin-polarised): 14 min on 32 vCPUs (Intel Xeon).", "r²SCAN+rVV10 single point with electric field gradients (32 atoms, 64 k-points, spin-polarised): 10 min on 16 vCPUs (Intel Xeon).", "Together these used 10 vCPU-hours."]}}